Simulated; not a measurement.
{"formula": "Bi2Se3", "space_group": "R-3m", "property": "relaxed structure and ground state", "method": {"name": "r²SCAN+rVV10", "program": "dft", "spin_orbit_shift_from": {"band gap": "r²SCAN+rVV10+SOC", "formation energy": "r²SCAN+rVV10+SOC"}, "in_general": "The crystal is relaxed with density functional theory in a plane-wave PAW code, using r²SCAN+rVV10, with spin. That is r²SCAN, a meta-GGA functional, with the nonlocal rVV10 term for dispersion forces. DFT starts from a learned potential's guess (PET-MAD or PET-OMat) where that lies near the starting structure, and from the starting structure too where the guess goes far. A few collinear magnetic orders are tried wherever a moment survives, and the relaxation keeps the starting symmetry unless such an order lowers it. All this is at 0 K, for perfectly ordered crystals, without zero-point energy, spin–orbit coupling or a Hubbard U."}, "values": {"volume_Å3_per_atom": 29.09, "density_g_per_cm3": 7.48, "formation_energy_eV_per_atom": -0.439, "cohesive_energy_eV_per_atom": 3.08, "band_gap_eV": 0.62, "least_direct_gap_eV": 0.62, "formation_energy_with_spin_orbit_eV_per_atom": -0.335, "band_gap_with_spin_orbit_eV": 0.0, "magnetic_order": "none"}, "structure": {"cell": {"a": 4.144, "c": 29.347}, "sites": [["Bi", "6c", 0, 0, 0.3992], ["Se", "3a", 0, 0, 0], ["Se", "6c", 0, 0, 0.2145]], "relaxed_in": "r²SCAN+rVV10", "starting_structure": "a measured one from the Crystallography Open Database", "before_relaxation": {"space_group": "R-3m", "cell": {"a": 4.143, "c": 28.636}, "sites": [["Bi", "6c", 0, 0, 0.4008], ["Se", "3a", 0, 0, 0], ["Se", "6c", 0, 0, 0.2117]]}}, "measured": ["Measured at an unlisted temperature: a = 4.143 Å and c = 28.636 Å (Nakajima, Journal of Physics and Chemistry of Solids, 1963; COD 9011965). The relaxed volume is 2.5% larger. In the measured cell, the relaxed fractional coordinates put every atom within 0.08 Å of its measured place."], "notes_on_the_results": {"notes": ["Relaxed Bi₂Se₃: space group R-3m, 5 atoms in the primitive cell, 29.09 Å³ per atom, 7.48 g/cm³", "Neighbours: Bi has 6 Se (3 at 2.85 and 3 at 3.08 Å) [BiSe₆ octahedron, angles 85 to 93°]. Se1 has 6 Bi at 3.08 Å. Se2 has 3 Bi at 2.85 Å.", "The strongest bonds, judged by their lengths, form layers, and the shortest contact between those is Se–Se at 3.69 Å.", "Formation energy: −0.439 eV per atom, from rhombohedral Bi (space group R-3m) and trigonal Se (space group P3_121).", "Magnetism: no moments survive from a start with parallel spins.", "Band gap (r²SCAN+rVV10): 0.62 eV, direct, at Γ.", "Band gap in r²SCAN+rVV10, with spin–orbit coupling: none, or at most 0.03 eV. Without it the gap is 0.62 eV.", "In r²SCAN+rVV10 the coupling raises the formation energy by 0.104 eV per atom, to −0.335."]}, "run_times": {"this_calculation": ["r²SCAN+rVV10 single point, 2 runs (5 atoms, 100 k-points): 5 s and 16 s (spin-polarised) on 4 vCPUs (Intel Xeon).", "r²SCAN+rVV10 relaxation (5 atoms, 121 k-points, 7 steps): 45 s on 4 vCPUs (Intel Xeon).", "r²SCAN+rVV10 relaxation (5 atoms, 338 k-points, 6 steps): 23 s on 16 vCPUs (Intel Xeon).", "r²SCAN+rVV10 single point with band energies, 2 runs (5 atoms, 200 k-points): 9 s (bands at 7 k-points) and 11 s (bands at 104 k-points) on 4 vCPUs (Intel Xeon).", "r²SCAN+rVV10+SOC single point with band energies (5 atoms, 100 k-points, bands at 9 k-points): 25 s on 4 vCPUs (Intel Xeon).", "Together these used 14 vCPU-minutes."]}}